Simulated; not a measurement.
{"material": "amorphous SiO₂/largely crystalline HfO₂ with an oxide layer of 75% Ce and 25% Gd", "family": "dipole layers between amorphous silica and largely crystalline hafnia", "design": {"dopant": "Ce", "codopant": "Gd", "share": 25}, "added_cations_1e14_per_cm2": {"Ce": 5.44, "Gd": 1.81}, "method": "Learned potentials made this structure. NEP89 quenched the two films, and PET-MAD relaxed them, and then, with every mass set to 25 u, melted the middle of the stack at 5000 K, held it at 3200 K for 4.5 ps, cooled it to 1400 K in 9 ps and then to 100 K, and relaxed it. r²SCAN in VASP at 420 eV (PAW, Γ point, dipole correction) then relaxed it for up to 12 steps, towards 0.12 eV/Å. Atoms tagged 0 stayed where the potentials put them, and those tagged 2 moved as one body. A threshold shift is the vacuum step of a blank, which is the same stack with a layer of HfO₂, less this stack's. The learned potential is poor for open 4f shells, so it melted Y in place of Gd, and only the DFT relaxation tells the two apart. There Gd is trivalent, with its 4f electrons held in the core, so their levels are left out of the gap. Our DFT code has no PAW file of Eu, Gd or Yb with 4f in the core, so VASP calculated these cells. The undoped ones are our DFT code's.", "check_against_measurements": "This method missed its check: for six elements, differences between mean shifts were 0.32 V off, where 0.25 was allowed and predicting no change gives 0.44. That supports a large change's direction, and not its size. The other quantities are unchecked. No measured shift was compared for Ce. Measured with Gd alone, in other stacks: about −0.35 V from a cap of unknown dose, though +0.11 V without the gate's silicon overlayer (Caraveo-Frescas et al., Applied Physics Letters, 2012).", "limits": "There is no silicon channel, gate metal or fixed charge, and the layer was put at the interface by hand. The potentials have no explicit long-range electrostatics. PET-MAD's energies favour large dipoles more than r²SCAN's do, so it probably exaggerates differences between layers. The slab's free faces can set its gap. The melt's height is fixed by an assumed volume for each oxide, which the added thickness mostly repeats.", "note": "This is one small glass. Its step scatters from glass to glass by 0.6 to 1.2 V, depending on the layer, so only the mean of many is a prediction. A state's shares are of its weight inside VASP's PAW spheres, and another division would give other shares.", "zero_of_the_shifts": "The blank only adds HfO₂ to HfO₂, which should shift nothing, yet its vacuum step lies 0.26 ± 0.05 V from that of the stack with no layer, for an unknown cause. So the zero of these shifts is unsure by about that much, and those from the blank were mostly more negative than the measured ones.", "threshold_shift_of_all_cells_V": {"mean": -0.508, "standard_error": 0.065, "cells": 121, "mean_from_the_stack_with_no_layer": -0.233}, "r2SCAN": {"vacuum_step_hafnia_less_silica_eV": -1.615, "slab_gap_eV": 1.228, "highest_filled_state_shares": {"Si": 0.0, "O": 0.9, "Hf": 0.07, "Ce": 0.01, "Gd": 0.01}, "lowest_empty_state_shares": {"Si": 0.0, "O": 0.01, "Hf": 0.0, "Ce": 0.99, "Gd": 0.0}, "threshold_shift_V": 0.21, "largest_force_left_eV_per_angstrom": 0.215, "dopants": {"Ce": {"effective_coordination_number": 5.04, "oxygen_bond_angstrom": 2.238, "share_of_its_oxygens_on_Si": 0.41, "share_of_its_oxygens_on_Hf": 0.66}, "Gd": {"effective_coordination_number": 6.28, "oxygen_bond_angstrom": 2.338, "share_of_its_oxygens_on_Si": 0.42, "share_of_its_oxygens_on_Hf": 0.67}}, "Si_O_Si_bridges": 41, "oxygens_on_one_Si": 14, "O_O_bonds": 0}, "structure_from_the_learned_potentials": {"cell_angstrom": [10.5, 10.5, 29.0], "elements": "Si O Si O O Si Si O Si O O O O Si O Si O O O O Si O Si O O Si Si Si O O O O Si O O Si O O O Si O O O Si O Si O O O O O O O Si Si O O O O O O O Si Si Si O Si O O Si O O O Hf O O O Hf Hf O Hf O O O O O O O O O O Hf O O O Hf O O O Hf O O O O O Hf O O O Hf O Hf O Hf Hf O Hf O O O O O Hf Hf O Hf Hf O O O Hf O Hf Hf O O Hf O O O Hf O Hf Hf Ce Ce Ce O Gd Ce O O O O Gd O O O O O O O Ce O Ce O O", "tags": "00001100011011111111101000011110101011010100110101001100111000000000110012211121221212212221111111212211222122122122121112221111221221122122211111111111111111111111111", "positions_angstrom": [[4.75, 7.036, 8.478], [2.42, 5.132, 5.732], [0.911, 1.338, 5.997], [9.968, 1.146, 5.228], [3.589, 0.479, 15.218], [7.414, 5.748, 9.158], [4.015, 5.354, 6.11], [6.361, 6.863, 8.688], [9.177, 10.267, 5.661], [10.313, 8.335, 9.641], [6.766, 0.374, 11.398], [8.077, 5.046, 7.831], [0.117, 3.777, 9.912], [5.136, 0.374, 11.096], [6.625, 4.833, 10.259], [9.761, 2.56, 13.993], [2.477, 4.683, 10.431], [3.131, 3.443, 13.158], [4.802, 1.066, 9.635], [2.266, 8.578, 9.324], [1.386, 4.623, 9.242], [4.184, 5.686, 7.719], [3.305, 8.289, 10.553], [8.884, 2.545, 7.943], [4.571, 6.675, 5.322], [6.017, 2.934, 6.085], [1.333, 4.062, 6.326], [7.909, 0.512, 14.779], [2.659, 7.848, 11.968], [6.127, 3.055, 17.661], [4.432, 9.41, 10.818], [9.097, 10.41, 7.301], [10.042, 3.891, 11.436], [2.568, 8.235, 5.341], [4.396, 0.793, 12.454], [8.727, 3.839, 6.97], [0.884, 5.891, 17.816], [7.783, 1.632, 16.036], [7.56, 3.459, 5.88], [9.051, 7.939, 10.542], [10.188, 4.301, 6.332], [0.028, 5.358, 11.932], [1.618, 2.688, 5.491], [0.97, 7.788, 8.694], [1.036, 6.167, 8.83], [7.974, 0.199, 10.247], [4.386, 8.223, 7.418], [0.097, 2.854, 12.601], [6.209, 0.022, 7.337], [7.294, 1.148, 9.165], [0.701, 8.116, 7.159], [10.209, 9.089, 5.14], [9.527, 0.706, 9.796], [4.678, 3.829, 13.513], [6.171, 10.5, 5.707], [0.667, 1.459, 7.597], [8.566, 6.487, 10.011], [4.913, 3.116, 14.967], [4.14, 7.029, 9.956], [5.818, 1.536, 5.245], [7.659, 10.104, 5.131], [1.819, 3.884, 7.847], [4.148, 8.184, 5.795], [5.887, 1.155, 8.446], [1.2, 8.951, 5.855], [4.926, 4.071, 5.692], [9.696, 1.158, 8.187], [5.078, 9.391, 5.206], [7.974, 9.091, 10.177], [7.029, 4.487, 11.808], [1.77, 10.483, 5.867], [5.759, 2.565, 7.656], [6.82, 7.701, 20.223], [4.329, 2.593, 23.445], [0.328, 9.597, 21.856], [1.587, 4.266, 20.225], [9.336, 7.901, 12.132], [6.143, 9.537, 19.407], [6.994, 7.843, 22.342], [9.639, 7.499, 19.763], [4.331, 6.092, 23.444], [3.185, 0.844, 23.867], [9.774, 0.788, 19.394], [5.628, 7.842, 23.814], [8.831, 9.887, 15.494], [0.33, 6.095, 21.856], [5.579, 9.596, 21.858], [2.676, 4.598, 15.931], [0.376, 4.343, 23.811], [8.104, 2.593, 22.053], [8.107, 6.094, 22.051], [4.382, 4.452, 16.993], [6.864, 4.488, 20.229], [4.449, 4.445, 19.068], [6.363, 0.108, 14.541], [8.134, 6.15, 19.681], [8.083, 6.246, 17.706], [1.599, 0.811, 20.241], [8.435, 4.344, 23.864], [0.647, 6.034, 19.706], [5.576, 2.595, 21.858], [3.187, 7.844, 23.866], [1.138, 2.129, 18.0], [1.758, 7.728, 20.213], [0.325, 2.592, 21.854], [9.58, 2.592, 23.441], [3.184, 4.344, 23.869], [2.34, 8.163, 15.882], [5.626, 4.342, 23.814], [9.583, 9.592, 23.445], [5.973, 5.305, 16.075], [9.58, 6.092, 23.442], [0.378, 0.844, 23.813], [8.676, 8.15, 16.744], [1.744, 4.344, 22.34], [2.857, 9.594, 22.054], [3.719, 8.54, 17.234], [5.579, 6.093, 21.857], [2.153, 9.698, 18.268], [3.726, 6.471, 17.602], [4.467, 8.334, 19.249], [8.437, 0.845, 23.869], [4.331, 9.594, 23.443], [6.994, 0.844, 22.343], [9.169, 3.017, 17.932], [1.568, 6.378, 16.051], [0.465, 9.526, 19.551], [7.773, 7.352, 15.008], [2.854, 2.594, 22.056], [2.858, 6.092, 22.054], [5.794, 2.733, 19.71], [5.627, 0.845, 23.816], [1.743, 0.843, 22.339], [5.955, 6.754, 14.497], [10.083, 9.263, 17.741], [8.105, 9.594, 22.06], [1.745, 7.844, 22.34], [3.628, 2.395, 17.089], [8.436, 7.841, 23.868], [0.378, 7.845, 23.812], [6.993, 4.344, 22.34], [7.24, 9.152, 17.862], [0.055, 2.72, 19.618], [2.818, 1.1, 18.582], [7.955, 4.103, 16.677], [4.244, 6.36, 19.864], [2.391, 5.588, 12.343], [5.497, 8.113, 13.099], [9.762, 0.937, 17.104], [5.434, 1.245, 16.268], [9.103, 3.946, 14.624], [4.72, 10.395, 17.885], [5.859, 3.525, 12.431], [10.135, 7.02, 15.738], [2.443, 2.525, 15.12], [0.287, 1.958, 15.125], [8.438, 3.691, 11.578], [4.991, 8.205, 15.657], [4.123, 1.803, 19.806], [4.54, 5.469, 13.6], [9.559, 4.692, 19.848], [8.674, 1.373, 13.634], [9.425, 6.437, 13.682], [6.726, 0.9, 20.085], [4.24, 9.499, 13.741], [7.264, 5.69, 12.904], [1.252, 6.001, 14.048]]}, "structure_after_r2SCAN": {"cell_angstrom": [10.5, 10.5, 29.0], "elements": "Si O Si O O Si Si O Si O O O O Si O Si O O O O Si O Si O O Si Si Si O O O O Si O O Si O O O Si O O O Si O Si O O O O O O O Si Si O O O O O O O Si Si Si O Si O O Si O O O Hf O O O Hf Hf O Hf O O O O O O O O O O Hf O O O Hf O O O Hf O O O O O Hf O O O Hf O Hf O Hf Hf O Hf O O O O O Hf Hf O Hf Hf O O O Hf O Hf Hf O O Hf O O O Hf O Hf Hf Ce Ce Ce O Gd Ce O O O O Gd O O O O O O O Ce O Ce O O", "tags": "00001100011011111111101000011110101011010100110101001100111000000000110012211121221212212221111111212211222122122122121112221111221221122122211111111111111111111111111", "positions_angstrom": [[4.75, 7.036, 8.478], [2.42, 5.132, 5.732], [0.911, 1.338, 5.997], [9.968, 1.146, 5.228], [3.865, 0.356, 15.292], [7.441, 5.77, 9.142], [4.015, 5.354, 6.11], [6.361, 6.863, 8.688], [9.177, 10.267, 5.661], [10.302, 8.368, 9.596], [6.802, 0.406, 11.408], [8.077, 5.046, 7.831], [0.184, 3.763, 9.834], [5.174, 0.375, 11.12], [6.719, 4.818, 10.252], [10.031, 2.508, 13.859], [2.601, 4.581, 10.352], [3.367, 3.435, 13.102], [4.835, 1.095, 9.675], [2.256, 8.591, 9.352], [1.451, 4.628, 9.22], [4.184, 5.686, 7.719], [3.319, 8.318, 10.556], [8.884, 2.545, 7.943], [4.571, 6.675, 5.322], [6.017, 2.934, 6.085], [1.333, 4.062, 6.326], [8.261, 0.422, 14.616], [2.726, 7.868, 12.0], [6.565, 2.996, 17.459], [4.47, 9.416, 10.798], [9.097, 10.41, 7.301], [10.21, 3.905, 11.371], [2.568, 8.235, 5.341], [4.457, 0.708, 12.528], [8.727, 3.839, 6.97], [1.175, 5.841, 17.565], [8.152, 1.547, 15.868], [7.56, 3.459, 5.88], [9.069, 7.967, 10.521], [10.188, 4.301, 6.332], [0.248, 5.38, 11.806], [1.618, 2.688, 5.491], [0.97, 7.788, 8.694], [1.097, 6.184, 8.878], [7.991, 0.22, 10.246], [4.386, 8.223, 7.418], [0.346, 2.872, 12.482], [6.209, 0.022, 7.337], [7.304, 1.135, 9.149], [0.701, 8.116, 7.159], [10.209, 9.089, 5.14], [9.537, 0.721, 9.806], [4.909, 3.81, 13.46], [6.171, 10.5, 5.707], [0.667, 1.459, 7.597], [8.589, 6.513, 10.0], [5.208, 3.08, 14.89], [4.125, 7.031, 9.961], [5.818, 1.536, 5.245], [7.659, 10.104, 5.131], [1.819, 3.884, 7.847], [4.148, 8.184, 5.795], [5.887, 1.155, 8.446], [1.2, 8.951, 5.855], [4.926, 4.071, 5.692], [9.696, 1.158, 8.187], [5.078, 9.391, 5.206], [7.978, 9.109, 10.205], [7.206, 4.472, 11.765], [1.77, 10.483, 5.867], [5.759, 2.565, 7.656], [7.344, 7.694, 19.995], [4.834, 2.567, 23.198], [0.834, 9.571, 21.61], [2.103, 4.256, 19.968], [9.45, 7.923, 12.089], [6.608, 9.51, 19.215], [7.5, 7.817, 22.095], [10.136, 7.461, 19.571], [4.837, 6.066, 23.197], [3.691, 0.818, 23.62], [10.258, 0.731, 19.219], [6.133, 7.816, 23.568], [9.217, 9.802, 15.291], [0.836, 6.069, 21.61], [6.084, 9.57, 21.611], [3.047, 4.551, 15.83], [0.881, 4.317, 23.564], [8.61, 2.567, 21.806], [8.612, 6.068, 21.804], [4.763, 4.378, 16.822], [7.371, 4.449, 19.978], [4.936, 4.4, 18.882], [6.714, 0.012, 14.408], [8.626, 6.115, 19.504], [8.532, 6.218, 17.531], [2.078, 0.794, 20.018], [8.94, 4.318, 23.618], [1.13, 5.993, 19.472], [6.082, 2.569, 21.611], [3.692, 7.818, 23.619], [1.58, 2.065, 17.753], [2.272, 7.659, 19.972], [0.831, 2.566, 21.607], [10.086, 2.566, 23.194], [3.69, 4.318, 23.622], [2.784, 8.093, 15.621], [6.132, 4.316, 23.567], [10.089, 9.567, 23.198], [6.361, 5.266, 15.93], [10.085, 6.066, 23.195], [0.884, 0.819, 23.567], [9.087, 8.108, 16.569], [2.249, 4.318, 22.094], [3.362, 9.568, 21.808], [4.1, 8.5, 17.096], [6.085, 6.067, 21.61], [2.578, 9.642, 18.066], [4.038, 6.431, 17.473], [4.968, 8.26, 19.039], [8.943, 0.82, 23.622], [4.836, 9.568, 23.196], [7.499, 0.818, 22.096], [9.564, 2.942, 17.799], [1.947, 6.326, 15.856], [0.907, 9.465, 19.342], [8.101, 7.295, 14.909], [3.36, 2.568, 21.809], [3.363, 6.067, 21.808], [6.277, 2.682, 19.502], [6.132, 0.819, 23.569], [2.249, 0.817, 22.092], [6.275, 6.732, 14.373], [10.516, 9.179, 17.555], [8.611, 9.568, 21.814], [2.251, 7.818, 22.093], [4.053, 2.379, 16.992], [8.942, 7.815, 23.621], [0.883, 7.819, 23.566], [7.498, 4.318, 22.093], [7.723, 9.193, 17.676], [0.535, 2.678, 19.393], [3.281, 1.038, 18.399], [8.331, 4.062, 16.551], [4.698, 6.308, 19.669], [2.668, 5.524, 12.213], [5.593, 8.013, 12.997], [10.137, 0.847, 16.942], [5.802, 1.154, 16.065], [9.357, 3.887, 14.494], [5.156, 10.328, 17.748], [6.076, 3.473, 12.388], [10.54, 7.056, 15.512], [2.718, 2.438, 15.099], [0.558, 1.917, 14.983], [8.62, 3.702, 11.558], [5.384, 8.176, 15.576], [4.613, 1.755, 19.587], [4.786, 5.448, 13.568], [10.058, 4.657, 19.648], [8.986, 1.298, 13.453], [9.715, 6.42, 13.555], [7.213, 0.87, 19.856], [4.254, 9.315, 13.702], [7.472, 5.674, 12.853], [1.542, 5.793, 13.944]]}, "run_times": ["melt and quench of 2 cells with the learned potential PET-MAD, 64 runs (167 atoms): 2,707 to 6,148 s each on 4 vCPUs (AMD EPYC, Intel Xeon).", "r²SCAN relaxation in VASP, 127 runs (167 atoms): 1,610 to 22,745 s each on 16 vCPUs (AMD EPYC, Intel Xeon).", "HSE06 single point in VASP, 4 runs (167 atoms): 1,684 to 2,945 s each on 16 vCPUs (AMD EPYC, Intel Xeon).", "r²SCAN relaxation in VASP, with no result as it passed its time limit: 24,004 s on 16 vCPUs (Intel Xeon)."]}